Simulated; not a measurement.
{"formula": "Mg6CrVO8", "space_group": "P4/mmm", "property": "orbital make-up of the electronic states", "method": {"name": "r²SCAN+U (U = 1 eV on Cr and 1 eV on V), with Löwdin's projections of the states", "program": "our DFT code", "known_error": "In our tests on eleven compounds of Cr to Ni, VASP's U, which acts on other orbitals than our DFT code's, gave the d states 1 to 9 points more of the valence edge, in one made the lowest empty state another band's, and moved the d states' centre up by up to 0.4 eV and the anion's p down by up to 0.6 in the five where those were compared, while another choice of orbitals often changes a share by 10 to 60% of itself."}, "notes": ["Our DFT code projects the states on free atoms' orbitals, made orthogonal by Löwdin's method, and our own script averages over energy, so counts and shares are approximate.", "A shell's centre is the mean energy of the middle 80% of its filled states, over all its element's atoms, and its marks are the means around their 10% and 90% points. Its count includes its share of the bonds, so a formally empty shell has one too.", "What a shell has below the lowest energy that is counted, as in the 2s bands of N, O and F, is left out, so its count can be short.", "Energies are from the Fermi level, and states are counted down to −12 eV. A shell may have gaps between its marks, so its centre is a mean and needn't be a level. Weight in a distant band can pull a mark far out, and the centre too.", "The U lowers the filled states of the shell that it acts on and raises the empty ones, so these figures depend on its size.", "Densities of states are of both spins, and are converged to about 5%, except beside narrow peaks and in dips. Those at the Fermi level are averaged over about 0.1 eV, so beside a steep edge they take in its tail.", "The rest of the states lies in shells that aren't named, such as most elements' outer s, or in no orbital, as between the atoms. Most metals' empty p shells aren't projected on, so their neighbours' counts and shares take in part of that weight.", "The remaining notes are on the crystal's structure and ground state.", "r²SCAN+U can choose the wrong magnetic order, or give one to a crystal that really has none."], "caution": "The crystal's structure or ground state is in some doubt; see the notes after the results.", "structure": {"cell": {"a": 4.27, "c": 8.428}, "sites": [["Mg", "1a", 0, 0, 0], ["Mg", "1b", 0, 0, 0.5], ["Mg", "4i", 0, 0.5, 0.2488], ["Cr", "1c", 0.5, 0.5, 0], ["V", "1d", 0.5, 0.5, 0.5], ["O", "2e", 0, 0.5, 0.5], ["O", "2f", 0, 0.5, 0], ["O", "2g", 0, 0, 0.2503], ["O", "2h", 0.5, 0.5, 0.2474]], "relaxed_in": "r²SCAN+U (U = 1 eV on Cr and 1 eV on V)", "starting_structure": "a calculated one from the Materials Project"}, "values": {"filled_shells": {"Cr 3d": {"electrons_per_atom": 4.5, "centre_eV": -3.54, "lower_mark_eV": -8.0, "upper_mark_eV": -0.8}, "V 3d": {"electrons_per_atom": 3.6, "centre_eV": -3.11, "lower_mark_eV": -7.9, "upper_mark_eV": -2.0}, "O 2p": {"electrons_per_atom": 5.4, "centre_eV": -7.08, "lower_mark_eV": -8.9, "upper_mark_eV": -5.8}}, "states_at_the_fermi_level_per_eV_per_atom": 0.045, "mean_states_per_eV_per_atom_in_ranges_from_the_fermi_level": {"−1.5 to 0 eV": 0.041, "−0.3 to 0 eV": 0.05, "0 to 0.3 eV": 0.076, "0 to 1.5 eV": 0.054}, "shares_at_the_fermi_level_percent": {"Cr 3d": 72, "O 2p": 17, "V 3d": 3, "the rest": 7}, "states_at_the_fermi_level_per_eV_per_atom_of_its_element": {"Cr 3d": 0.52, "V 3d": 0.024, "O 2p": 0.015}}, "ground_state": {"method": "r²SCAN+U", "program": "our DFT code", "energy_above_hull_meV_per_atom": 89, "magnetic_order": "antiferromagnetic"}, "notes_on_the_results": {"notes": ["Within 1.5 eV of the Fermi level the density of states, per eV and atom and averaged over about 0.1 eV, is highest (0.10) at +0.50 eV. It stays above half of that from +0.08 to +0.68 eV. Within 1.5 eV of the Fermi level it is lowest (0.010) at the lower end of that range.", "The remaining notes are on the crystal's structure and ground state.", "Another structure of this formula, one from the Materials Project in space group P4/mmm too but with its atoms arranged differently, lies 9 meV per atom below the crystal.", "The lowest calculated mixture of competing phases rests on the fitted energy of Cr, with which that metal's compounds are usually off by 0.1 eV for each of its atoms, and seldom by over 0.3. Alloys and other metal-rich compounds of Cr are left out in r²SCAN+U, and one of them might lower the mixture.", "The electrons with a U may settle in several states, and this is the lowest that a search found in this cell.", "The crystal comes out as a metal with its U, which suits insulators: a U favours moments, and an order of charges or orbitals that would open a gap can be missed."]}, "run_times": {"this_property": ["Our DFT code, r²SCAN+U single point with density of states (64 atoms, 75 k-points, 484-point k-mesh for the density of states, spin-polarised): 7.2 min on 16 vCPUs (AMD EPYC)."]}}